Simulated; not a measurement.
{"material": "amorphous SiO₂/largely crystalline HfO₂ with an oxide layer of 75% Ti and 25% Dy", "family": "dipole layers between amorphous silica and largely crystalline hafnia", "design": {"dopant": "Dy", "codopant": "Ti", "share": 75}, "added_cations_1e14_per_cm2": {"Dy": 1.81, "Ti": 5.44}, "method": "Learned potentials made this structure. NEP89 quenched the two films, and PET-MAD relaxed them, and then, with every mass set to 25 u, melted the middle of the stack at 5000 K, held it at 3200 K for 4.5 ps, cooled it to 1400 K in 9 ps and then to 100 K, and relaxed it. r²SCAN in our DFT code at 500 eV (PAW, Γ point, dipole correction) then relaxed it for up to 12 steps, towards 0.12 eV/Å. Atoms tagged 0 stayed where the potentials put them, and those tagged 2 moved as one body. The undoped stacks' and crystalline oxides' values were calculated beforehand in our DFT code, with the same PAW files. A threshold shift is the vacuum step of a blank, which is the same stack with a layer of HfO₂, less this stack's. The learned potential is poor for open 4f shells, so it melted Y in place of Dy, and only the DFT relaxation tells the two apart. There Dy is trivalent, with its 4f electrons held in the core, so their levels are left out of the gap.", "check_against_measurements": "This method missed its check: for six elements, differences between mean shifts were 0.32 V off, where 0.25 was allowed and predicting no change gives 0.44. That supports a large change's direction, and not its size. The other quantities are unchecked. Measured with Dy alone, in other stacks: about −0.25 V from a 1 nm cap, of which an unknown share reached the interface (Van Elshocht et al., Journal of Vacuum Science and Technology B 27, 209, 2009). Measured with Ti alone, in other stacks: about +0.25 V for 1 nm of its oxide (Maeng et al., Applied Physics Letters 96, 082905, 2010).", "limits": "There is no silicon channel, gate metal or fixed charge, and the layer was put at the interface by hand. The potentials have no explicit long-range electrostatics. PET-MAD's energies favour large dipoles more than r²SCAN's do, so it probably exaggerates differences between layers. The slab's free faces can set its gap. The melt's height is fixed by an assumed volume for each oxide, which the added thickness mostly repeats.", "note": "This is one small glass. Its step scatters from glass to glass by 0.6 to 1.2 V, depending on the layer, so only the mean of many is a prediction. A state's shares are as our DFT code divides it among the atoms, and another division would give other shares.", "caution": "Some of these results are doubtful; see the notes after them.", "zero_of_the_shifts": "The blank only adds HfO₂ to HfO₂, which should shift nothing, yet its vacuum step lies 0.26 ± 0.05 V from that of the stack with no layer, for an unknown cause. So the zero of these shifts is unsure by about that much, and those from the blank were mostly more negative than the measured ones. This layer's mean shift is negative from the blank and positive from the stack with no layer, so the calculation doesn't show which way it moves a threshold.", "threshold_shift_of_all_cells_V": {"mean": -0.011, "standard_error": 0.064, "cells": 127, "mean_from_the_stack_with_no_layer": 0.257}, "r2SCAN": {"vacuum_step_hafnia_less_silica_eV": -2.133, "slab_gap_eV": 3.169, "highest_filled_state_shares": {"O": 0.95, "Si": 0.03, "Hf": 0.0, "Ti": 0.0, "Dy": 0.01}, "lowest_empty_state_shares": {"O": 0.2, "Si": 0.0, "Hf": 0.05, "Ti": 0.74, "Dy": 0.01}, "threshold_shift_V": 0.525, "largest_force_left_eV_per_angstrom": 0.305, "dopants": {"Dy": {"effective_coordination_number": 3.92, "oxygen_bond_angstrom": 2.139, "share_of_its_oxygens_on_Si": 0.56, "share_of_its_oxygens_on_Hf": 0.33}, "Ti": {"effective_coordination_number": 4.33, "oxygen_bond_angstrom": 1.872, "share_of_its_oxygens_on_Si": 0.27, "share_of_its_oxygens_on_Hf": 0.59}}, "Si_O_Si_bridges": 42, "oxygens_on_one_Si": 12, "O_O_bonds": 0}, "structure_from_the_learned_potentials": {"cell_angstrom": [10.5, 10.5, 29.0], "elements": "O O O Si O Si O Si O O O Si Si O Si O Si O O Si O O O Si Si O O O Si Si O Si O Si O Si O Si O Si O O Si O Si O O O O Si O O O O O O O O O O Si O Si O Si O O O O O Si O Hf Hf O Hf O O O O O O Hf O Hf Hf O Hf O Hf O O O O O Hf Hf Hf O O Hf O Hf O O O O Hf Hf O O O Hf O O O Hf O O Hf O O O Hf O O O O O O Hf O Hf O O O Hf O O Hf O O Hf O Ti O Ti O O O Ti O Ti O O Ti O O O Dy O O O Dy Ti O O", "tags": "11101001101000111110100100000011100101010110010010110101001111001000111022211212212212111122111211121212112121212212112221222121211121221212122111111111111111111111111", "positions_angstrom": [[2.645, 5.656, 9.955], [3.498, 1.632, 11.686], [4.766, 0.22, 9.928], [3.048, 6.274, 8.528], [5.707, 5.636, 9.989], [3.704, 4.766, 6.063], [3.866, 1.414, 7.574], [3.52, 0.111, 10.934], [0.025, 8.34, 12.146], [5.513, 8.206, 5.448], [6.974, 4.744, 12.336], [8.765, 9.824, 6.381], [5.03, 0.634, 8.39], [2.208, 0.648, 5.624], [9.928, 6.84, 12.159], [7.099, 10.497, 15.134], [5.671, 7.072, 9.134], [8.276, 9.555, 11.533], [8.896, 1.793, 9.767], [8.962, 6.721, 6.572], [2.756, 7.209, 12.06], [8.94, 5.704, 7.852], [10.147, 10.12, 5.537], [2.088, 5.867, 11.44], [7.987, 1.631, 8.368], [7.657, 6.452, 5.602], [0.04, 3.918, 9.009], [5.44, 9.821, 7.499], [5.764, 9.775, 5.892], [8.961, 4.293, 8.648], [4.126, 8.07, 14.244], [7.421, 8.162, 11.416], [0.89, 1.513, 9.027], [3.611, 1.467, 5.973], [2.461, 5.691, 5.46], [3.048, 8.415, 13.095], [8.666, 0.412, 7.571], [6.188, 1.262, 14.675], [1.766, 6.825, 7.707], [0.978, 10.412, 9.125], [6.324, 6.992, 7.646], [7.95, 4.359, 9.924], [4.985, 2.291, 12.199], [6.371, 1.542, 8.44], [6.106, 6.777, 6.04], [0.107, 0.386, 12.387], [8.414, 3.063, 7.718], [5.112, 5.533, 5.637], [2.298, 10.167, 10.032], [1.471, 6.856, 6.098], [6.499, 8.121, 10.046], [10.275, 9.749, 9.941], [4.819, 0.511, 5.296], [2.552, 4.646, 12.434], [8.879, 8.308, 6.977], [5.724, 3.029, 10.935], [3.632, 4.993, 7.684], [3.628, 3.132, 5.651], [0.485, 5.915, 11.357], [9.846, 6.294, 13.669], [9.91, 9.712, 11.544], [6.508, 7.98, 12.702], [1.202, 9.896, 6.043], [1.726, 8.403, 5.563], [6.582, 4.473, 10.777], [1.096, 9.805, 7.647], [4.09, 7.516, 8.727], [7.354, 10.024, 5.564], [6.953, 2.689, 14.729], [0.396, 2.864, 11.328], [10.414, 2.506, 9.855], [10.402, 6.494, 5.83], [4.031, 9.444, 23.27], [9.288, 9.439, 23.282], [5.178, 0.691, 23.704], [2.756, 9.359, 19.55], [1.234, 5.842, 18.254], [0.251, 2.439, 21.885], [6.931, 9.435, 17.705], [5.503, 5.943, 21.884], [5.174, 4.194, 23.699], [6.692, 0.576, 19.924], [4.027, 5.94, 23.269], [8.034, 2.439, 21.699], [5.847, 0.698, 18.092], [1.369, 0.691, 22.167], [1.554, 4.128, 20.123], [0.194, 7.668, 18.285], [2.027, 0.751, 19.955], [8.067, 6.029, 19.434], [0.254, 9.441, 21.886], [8.029, 5.942, 21.698], [2.074, 3.24, 17.778], [6.95, 4.177, 19.996], [0.651, 7.441, 16.246], [1.363, 7.69, 22.163], [5.641, 4.042, 18.226], [2.797, 2.608, 19.591], [6.79, 7.783, 19.954], [2.737, 0.696, 23.642], [3.327, 2.368, 16.35], [10.431, 7.685, 23.697], [2.677, 5.87, 19.624], [5.173, 7.691, 23.7], [3.968, 7.46, 19.554], [5.033, 1.19, 15.906], [7.992, 0.691, 23.66], [5.402, 7.85, 18.266], [4.028, 2.44, 23.271], [4.612, 3.944, 16.543], [2.776, 5.937, 21.68], [9.454, 9.433, 17.851], [1.365, 4.189, 22.164], [2.782, 9.452, 21.682], [2.488, 5.92, 14.995], [5.509, 9.444, 21.89], [8.488, 2.451, 19.507], [9.386, 4.31, 19.216], [2.734, 4.192, 23.638], [9.285, 2.436, 23.281], [0.248, 5.938, 21.881], [1.532, 7.69, 20.042], [7.988, 7.692, 23.655], [6.619, 4.192, 22.181], [10.43, 4.188, 23.699], [10.254, 4.48, 16.307], [2.781, 2.439, 21.681], [9.258, 0.65, 19.907], [2.734, 7.693, 23.632], [9.018, 6.53, 17.681], [8.258, 9.466, 19.596], [7.539, 5.542, 15.064], [9.283, 5.937, 23.28], [1.906, 0.921, 16.564], [7.987, 4.19, 23.655], [8.037, 9.449, 21.699], [9.461, 6.247, 15.588], [10.435, 0.688, 23.702], [1.857, 8.674, 14.182], [6.623, 0.692, 22.184], [4.121, 7.625, 16.751], [5.508, 2.441, 21.891], [6.618, 7.692, 22.182], [10.163, 2.159, 18.048], [3.401, 4.646, 14.058], [8.517, 6.933, 11.346], [6.51, 4.387, 14.068], [4.089, 4.396, 19.471], [7.042, 2.423, 18.01], [5.68, 1.091, 13.1], [0.313, 4.049, 17.897], [1.443, 9.35, 18.068], [0.349, 0.485, 17.313], [9.335, 7.709, 19.862], [4.476, 9.786, 18.612], [8.408, 9.684, 16.171], [4.363, 2.039, 18.424], [4.778, 3.4, 13.339], [3.576, 9.663, 12.212], [1.362, 1.988, 12.866], [8.33, 8.081, 15.452], [2.525, 3.03, 14.648], [6.34, 5.965, 18.11], [6.155, 7.461, 14.639], [2.514, 7.603, 15.58], [5.055, 5.56, 14.294], [9.837, 0.294, 15.825]]}, "structure_after_r2SCAN": {"cell_angstrom": [10.5, 10.5, 29.0], "elements": "O O O Si O Si O Si O O O Si Si O Si O Si O O Si O O O Si Si O O O Si Si O Si O Si O Si O Si O Si O O Si O Si O O O O Si O O O O O O O O O O Si O Si O Si O O O O O Si O Hf Hf O Hf O O O O O O Hf O Hf Hf O Hf O Hf O O O O O Hf Hf Hf O O Hf O Hf O O O O Hf Hf O O O Hf O O O Hf O O Hf O O O Hf O O O O O O Hf O Hf O O O Hf O O Hf O O Hf O Ti O Ti O O O Ti O Ti O O Ti O O O Dy O O O Dy Ti O O", "tags": "11101001101000111110100100000011100101010110010010110101001111001000111022211212212212111122111211121212112121212212112221222121211121221212122111111111111111111111111", "positions_angstrom": [[2.654, 5.747, 9.99], [3.347, 1.711, 11.485], [4.739, 0.233, 9.935], [3.048, 6.274, 8.528], [5.711, 5.754, 9.979], [3.704, 4.766, 6.063], [3.866, 1.414, 7.574], [3.468, 0.106, 10.914], [-0.257, 8.459, 12.308], [5.513, 8.206, 5.448], [6.864, 4.792, 12.27], [8.765, 9.824, 6.381], [5.03, 0.634, 8.39], [2.208, 0.648, 5.624], [9.755, 6.946, 12.052], [6.715, 10.601, 14.943], [5.655, 7.145, 9.091], [8.164, 9.723, 11.398], [8.872, 1.782, 9.766], [8.962, 6.721, 6.572], [2.709, 7.352, 12.131], [8.94, 5.704, 7.852], [10.147, 10.12, 5.537], [2.012, 6.058, 11.422], [7.987, 1.631, 8.368], [7.657, 6.452, 5.602], [0.04, 3.918, 9.009], [5.44, 9.821, 7.499], [5.764, 9.775, 5.892], [8.961, 4.293, 8.648], [3.969, 8.25, 14.454], [7.315, 8.339, 11.242], [0.922, 1.469, 9.284], [3.611, 1.467, 5.973], [2.461, 5.691, 5.46], [2.965, 8.552, 13.201], [8.666, 0.412, 7.571], [5.87, 1.399, 14.473], [1.766, 6.825, 7.707], [0.977, 10.349, 9.158], [6.324, 6.992, 7.646], [7.925, 4.369, 9.907], [4.797, 2.421, 12.001], [6.371, 1.542, 8.44], [6.106, 6.777, 6.04], [0.06, 0.484, 12.199], [8.414, 3.063, 7.718], [5.112, 5.533, 5.637], [2.313, 9.991, 10.014], [1.471, 6.856, 6.098], [6.45, 8.306, 9.865], [10.266, 9.623, 9.913], [4.819, 0.511, 5.296], [2.35, 4.791, 12.387], [8.879, 8.308, 6.977], [5.594, 3.152, 10.787], [3.632, 4.993, 7.684], [3.628, 3.132, 5.651], [0.43, 6.216, 11.218], [9.566, 6.211, 13.468], [9.801, 9.781, 11.482], [6.288, 8.165, 12.444], [1.202, 9.896, 6.043], [1.726, 8.403, 5.563], [6.533, 4.541, 10.693], [1.096, 9.805, 7.647], [4.09, 7.516, 8.727], [7.354, 10.024, 5.564], [6.658, 2.799, 14.628], [0.114, 3.095, 11.38], [10.357, 2.532, 9.908], [10.402, 6.494, 5.83], [3.506, 9.662, 22.938], [8.762, 9.657, 22.95], [4.652, 0.909, 23.372], [2.282, 9.593, 19.234], [0.711, 6.033, 18.012], [-0.274, 2.657, 21.554], [6.435, 9.543, 17.458], [4.978, 6.161, 21.553], [4.648, 4.412, 23.367], [6.179, 0.762, 19.601], [3.502, 6.158, 22.937], [7.508, 2.657, 21.367], [5.409, 0.854, 17.731], [0.843, 0.909, 21.836], [1.137, 4.38, 19.787], [-0.308, 7.85, 18.056], [1.582, 0.985, 19.606], [7.574, 6.2, 19.127], [-0.271, 9.658, 21.555], [7.504, 6.16, 21.366], [1.651, 3.414, 17.485], [6.439, 4.383, 19.653], [0.168, 7.58, 16.021], [0.838, 7.908, 21.832], [5.188, 4.236, 17.868], [2.382, 2.86, 19.291], [6.29, 7.967, 19.667], [2.212, 0.914, 23.311], [2.91, 2.471, 16.126], [9.905, 7.903, 23.365], [2.299, 6.184, 19.224], [4.648, 7.909, 23.369], [3.598, 7.818, 19.641], [4.647, 1.332, 15.633], [7.466, 0.909, 23.329], [4.858, 8.034, 18.142], [3.503, 2.658, 22.94], [4.175, 4.125, 16.146], [2.251, 6.155, 21.348], [8.97, 9.604, 17.587], [0.84, 4.407, 21.833], [2.257, 9.67, 21.35], [2.135, 6.019, 14.861], [4.983, 9.662, 21.558], [8.004, 2.633, 19.202], [8.906, 4.486, 18.99], [2.209, 4.41, 23.306], [8.76, 2.654, 22.95], [-0.277, 6.156, 21.55], [1.063, 7.914, 19.707], [7.463, 7.909, 23.323], [6.094, 4.409, 21.849], [9.905, 4.406, 23.368], [9.853, 4.586, 16.107], [2.256, 2.656, 21.349], [8.754, 0.827, 19.604], [2.209, 7.911, 23.301], [8.549, 6.676, 17.426], [7.745, 9.659, 19.293], [7.19, 5.647, 14.959], [8.758, 6.155, 22.949], [1.487, 1.068, 16.314], [7.462, 4.408, 23.323], [7.512, 9.666, 21.367], [9.094, 6.301, 15.355], [9.91, 0.906, 23.37], [1.677, 8.81, 14.164], [6.098, 0.91, 21.852], [3.108, 7.415, 17.168], [4.982, 2.659, 21.559], [6.093, 7.91, 21.85], [9.735, 2.34, 17.835], [3.186, 4.781, 14.016], [8.375, 7.078, 11.197], [6.228, 4.469, 13.921], [3.646, 4.647, 19.095], [6.593, 2.599, 17.69], [5.498, 1.221, 12.881], [-0.108, 4.225, 17.721], [0.919, 9.557, 17.794], [-0.072, 0.68, 17.082], [8.827, 7.899, 19.599], [3.948, 9.98, 18.17], [8.067, 9.798, 15.895], [3.967, 2.257, 18.13], [4.523, 3.485, 13.173], [3.487, 9.812, 12.314], [1.28, 2.108, 12.679], [8.057, 8.201, 15.15], [2.204, 3.141, 14.447], [5.835, 6.192, 17.792], [6.001, 7.571, 14.344], [1.995, 7.633, 15.571], [4.804, 5.723, 14.028], [9.454, 0.447, 15.569]]}, "notes_on_the_results": {"known_limit": "Where our DFT code holds a lanthanide's 4f shell in the core, it uses pslibrary's PAW files with an added f projector. That projector was set by agreement with VASP, so a repeat in VASP isn't wholly independent. "}, "run_times": ["melt and quench of 2 cells with the learned potential PET-MAD, 64 runs (167 atoms): 2,048 to 5,146 s each on 4 vCPUs (AMD EPYC, Intel Xeon).", "r²SCAN relaxation in our DFT code, 127 runs (167 atoms): 100 to 1,174 s each on 16 vCPUs (AMD EPYC, Intel Xeon).", "HSE06 single point in our DFT code, 4 runs (167 atoms): 507 to 1,115 s each on 16 vCPUs (AMD EPYC, Intel Xeon)."]}